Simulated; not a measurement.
{"formula": "Ti5MoSn2", "space_group": "I4/mmm", "property": "magnetic ground state among collinear orders", "method": {"name": "r²SCAN", "program": "dft", "known_error": "On metals with no moment on V to Ni or in an f shell in our tests, it told rightly whether a magnet has a net moment or is an antiferromagnet in 4 of 7, gave moments to 7 of 18 that have no magnetic order, and made weak magnets' moments several times too large. Its competing phases and elements may have used any of our builds. Put on one zero, their energies agreed within 0.13 meV per atom in nine of ten, but about one magnetic run in fifty ended in another state."}, "notes": ["The moments are spins alone, and a site's is that within a sphere whose radius is about 0.4 of its atom's shortest bond.", "A label such as Ti1 counts that element's sites, in the structure's order.", "The values with spin–orbit coupling rest on a further run, with no atom moved and the spins started along c. All the others leave it out.", "r²SCAN can give a metal moments that are too large, or that the real one lacks, and can choose the wrong order."], "caution": "Some of these results are doubtful; see the notes after them.", "structure": {"cell": {"a": 4.81, "c": 12.168}, "sites": [["Ti", "2a", 0, 0, 0], ["Ti", "8g", 0, 0.5, 0.1154], ["Mo", "2b", 0, 0, 0.5], ["Sn", "4e", 0, 0, 0.2504]], "relaxed_in": "r²SCAN", "starting_structure": "a calculated one from the Alexandria database"}, "values": {"magnetic_order": "antiferromagnetic", "kind_of_order_is_decided_in_this_method": true, "net_moment_μB_per_formula_unit": 0.0, "site_moments_μB": {"Ti1": [0.61, -0.61]}, "with_spin_orbit": {"sizes_of_spin_moments_μB": {"Ti": {"from": 0.0, "to": 0.63}}}, "without_it_on_the_same_k_points": {"sizes_of_spin_moments_μB": {"Ti": {"from": 0.0, "to": 0.63}}}, "list_of_orders": [{"order": "spins opposed in none of the Ti1–Ti1 pairs at 4.81 Å and all at 6.97 Å (0.4 μB on Ti)", "energy_meV_per_magnetic_atom": -10.5}, {"order": "the ground state's order (spins opposed in all of the Ti1–Ti1 pairs at 4.81 Å and half at 6.97 Å)", "energy_meV_per_magnetic_atom": -9.2}, {"order": "spins opposed in half of the Ti1–Ti1 pairs at 4.81 Å and half at 6.97 Å (0.3 μB on Ti)", "energy_meV_per_magnetic_atom": -0.4}, {"order": "parallel spins (0.2 μB on Ti)", "energy_meV_per_magnetic_atom": 0}]}, "ground_state": {"method": "r²SCAN", "program": "dft", "energy_above_hull_meV_per_atom": 68}, "notes_on_the_results": {"notes": ["By their coarse meshes of k-points, the list's energies can be several meV off.", "Spins are opposed in all of the Ti1–Ti1 pairs at 4.81 Å. The spins form alternating (110) layers, 3.4 Å apart.", "This is the lowest state found from five collinear starts. The list's distances and energies, per magnetic atom, are from rougher runs with fewer k-points, on the structure relaxed from parallel spins. With the two compared states relaxed and with the full k-points, this state lies 9.0 meV per magnetic atom below parallel spins. The order that is lowest in the list ends 3.2 meV per magnetic atom above this one. The list leaves out the state without moments, which lies at +0.2. The atoms that count as magnetic here are 1/5 of the Ti."]}}